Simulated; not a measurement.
{"formula": "Sr4Cu3Mn2O4Se4", "space_group": "C222", "property": "relaxed structure and formation energy", "method": {"name": "r²SCAN", "program": "dft", "known_error": "On magnetic metals in our tests, it missed measured formation enthalpies by 0.08 eV per atom and volumes by 2% on average. Its competing phases and elements may have used any of our builds. Put on one zero, their energies agreed within 0.13 meV per atom in nine of ten, but about one magnetic run in fifty ended in another state."}, "notes": ["A learned potential took the relaxation's first steps, and DFT finished it. No distortion of lower symmetry was looked for, except any that an order of spins or orbitals brings, so the crystal may be unstable against one.", "The hull is built from a list of measured and predicted phases of these elements, in the same method. Most of those were relaxed by a learned potential and then loosely by DFT, which in a few left the potential's cell as it was.", "In our tests the cohesive energies of 22 transition metals missed by 0.4 eV per atom on average, and a compound carries its elements' errors in proportion.", "The states at the Fermi level are averaged over about 0.1 eV.", "A label such as Cu1 counts that element's sites, in the structure's order.", "Our list of phases has no other structure of this formula, so none was compared.", "The relaxed crystal is itself among the listed phases, one from the Materials Project.", "r²SCAN can give a metal moments that are too large, or that the real one lacks, and can choose the wrong order."], "caution": "Some of these results are doubtful; see the notes after them.", "structure": {"cell": {"a": 5.722, "b": 17.935, "c": 5.722}, "sites": [["Sr", "8l", 0.2495, 0.3454, 0.7504], ["Cu", "2a", 0, 0, 0], ["Cu", "2b", 0, 0.5, 0], ["Cu", "2c", 0.5, 0, 0.5], ["Mn", "4k", 0.25, 0.25, 0.2494], ["O", "4g", 0, 0.2486, 0], ["O", "4h", 0, 0.2502, 0.5], ["Se", "8l", 0.2489, 0.0808, 0.2512]], "relaxed_in": "r²SCAN", "before_relaxation": {"source": "a calculated one from the Materials Project", "space_group": "C222", "cell": {"a": 5.811, "b": 18.002, "c": 5.811}, "sites": [["Sr", "8l", 0.2493, 0.3449, 0.7502], ["Cu", "2a", 0, 0, 0], ["Cu", "2b", 0, 0.5, 0], ["Cu", "2c", 0.5, 0, 0.5], ["Mn", "4k", 0.25, 0.25, 0.2492], ["O", "4g", 0, 0.249, 0], ["O", "4h", 0, 0.25, 0.5], ["Se", "8l", 0.2497, 0.0804, 0.2504]]}}, "values": {"formation_energy_eV_per_atom": -1.848, "energy_above_hull_meV_per_atom": 38, "cohesive_energy_eV_per_atom": 4.6, "band_gap_eV": 0.0, "states_at_fermi_level_per_eV_per_atom": 0.07, "unenhanced_sommerfeld_coefficient_mJ_per_K2_per_mol_of_atoms": 0.15, "density_g_per_cm3": 5.83, "volume_Å3_per_atom": 17.27, "magnetic_order": "antiferromagnetic", "kind_of_order_is_decided_in_this_method": true, "net_moment_μB_per_formula_unit": 0.0, "dimensions_of_bonding": 3, "is_polar": false, "nearest_neighbours_Å": {"Mn–O": 2.02, "Cu–Se": 2.49, "Sr–O": 2.63}, "neighbours": {"Sr": "4 O (1 at 2.63, 2 at 2.65 and 1 at 2.66 Å) and 4 Se (2 at 3.15 and 2 at 3.16 Å)", "Cu1 and Cu3": "4 Se at 2.49 Å and 2 Cu at 2.86 Å [CuSe₄ tetrahedron]", "Cu2": "4 Se at 2.50 Å and 4 Cu at 2.86 Å [CuSe₄ tetrahedron]", "Mn": "4 O (2 at 2.02 and 2 at 2.03 Å) and 2 Se at 3.03 Å [MnO₄Se₂ octahedron, uneven bonds]", "O1 and O2": "2 Mn at 2.02 to 2.03 Å (179 to 180° apart) and 4 Sr at 2.63 to 2.66 Å", "Se": "3 Cu (2 at 2.49 and 1 at 2.50 Å), 1 Mn at 3.03 Å and 4 Sr (2 at 3.15 and 2 at 3.16 Å)"}, "shortest_distances_of_other_pairs_Å": {"Sr–Mn": 3.33, "Sr–Sr": 3.42, "Sr–Cu": 3.43}, "lowest_mixture_of_other_formulas": [{"formula": "Sr2Mn2O4Se", "space_group": "Pnma", "share_of_atoms": 0.529, "formation_energy_eV_per_atom": -2.454, "structure_is_from": "the Materials Project"}, {"formula": "SrSe", "space_group": "Fm-3m", "share_of_atoms": 0.235, "formation_energy_eV_per_atom": -2.376, "structure_is_from": "the Materials Project"}, {"formula": "Cu3Se2", "space_group": "P-42_1m", "share_of_atoms": 0.147, "formation_energy_eV_per_atom": -0.191, "structure_is_from": "the Materials Project"}, {"formula": "Cu", "share_of_atoms": 0.088}], "energy_above_that_mixture_meV_per_atom": 38}, "notes_on_the_results": {"notes": ["Through its 4 O and 4 Se, Sr shares faces with 5 Sr and 4 Mn, edges with 3 Cu, and corners with 8 Sr and 6 Cu. Through their 4 Se, Cu1 and Cu3 each share edges with 4 Sr and 2 Cu, and corners with 8 Sr, 4 Cu (Cu–Se–Cu 109°) and 4 Mn. Through its 4 Se, Cu2 shares edges with 4 Sr and 4 Cu, and corners with 8 Sr and 4 Mn. Through its 4 O and 2 Se, Mn shares faces with 8 Sr, and corners with 6 Cu and 4 Mn (Mn–O–Mn 179 to 180°).", "The formation energy is relative to fcc Sr (ferromagnetic in r²SCAN, unlike the real metal; the moments lower that metal by about 8 meV per Sr atom), fcc Cu, antiferromagnetic δ-Mn (lower in r²SCAN than its usual form), O₂ molecules and trigonal Se.", "It has no gap, as the valence and conduction bands overlap, by at least 0.47 eV.", "Its bands, in r²SCAN, touch or overlap only slightly, and that functional can close a real gap."]}, "run_times": {"relaxation_and_ground_state": ["The learned potential PET-OMat, first guess at the structure, which DFT may not use (17 atoms): 8 s on 4 vCPUs (Intel Xeon).", "r²SCAN single point (17 atoms, 36 k-points, spin-polarised): 7 s on 16 vCPUs (AMD EPYC).", "r²SCAN single point, 13 runs (spin-polarised): from 62 s (17 atoms, 144 k-points, light settings) to 6.3 min (34 atoms, 72 k-points, light settings) on 4 vCPUs, summing to 38 min.", "r²SCAN single point (34 atoms, 144 k-points, spin-polarised): 7 s on one H100 GPU.", "r²SCAN relaxation (17 atoms, 160 k-points, spin-polarised, 5 steps): 29 s on 16 vCPUs (AMD EPYC).", "r²SCAN single point with band energies (34 atoms, 144 k-points, bands at 110 k-points, spin-polarised): 11 s on one H100 GPU.", "r²SCAN single point with band energies, 2 runs (34 atoms, 144 k-points, spin-polarised): 97 s (bands at 39 k-points) and 1.7 min (bands at 26 k-points) on 16 vCPUs (AMD EPYC).", "Together these used 3.6 vCPU-hours and 18 s of an H100."]}}